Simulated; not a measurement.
{"step": "MoH2Cp2* → MoH2(cyclo[CCHCHCHCH])(Cp)* + H*", "covered_by": "Mo*, 32 in the cell, or 19.4 a nm²", "abbreviations": {"Cp": "cyclopentadienyl, C5H5"}, "face": "tetragonal MoSi₂(112)", "about": "Part of a network of reactions for the thermal atomic layer deposition of MoSi2 on itself. The slab was cut from the crystal at rev-vdW-DF2's lattice (a = 3.215, c = 7.867 Å), and is 8.3 Å thick, with its lowest 57% of atoms held and Si outermost. In rev-vdW-DF2 it had the lowest surface energy of 19 endings of 9 low-index faces that aren't polar, each in its smallest cell, at chemical potentials midway between those of the film's equilibria with its two neighbouring solids. In rev-vdW-DF2's tests of this slab with Cl, CO and an adatom, a finer k-mesh than the energies' moved an energy of adsorption by up to 0.02 eV (1.8%), a wider cell (where the site was the same) by 0.03 eV (2.3%), and more held layers by 0.09 eV (7.4%), where the percentages are of those energies' mean size. Its outer atoms shift off their symmetric places, in patterns that lie within 0.02 eV a cell of one another. The film is taken to be this form of the crystal, though it may grow in another, or be amorphous.", "method": "Plane-wave PAW DFT in our DFT code. rev-vdW-DF2 made the structures and vibrations, from starts that learned potentials proposed, and r²SCAN+rVV10, optB88-vdW and RPBE are single points on those structures. optB88-vdW is close kin to rev-vdW-DF2, so their agreement shows little. RPBE has no dispersion, so it binds large fragments too weakly, to the slab and to each other. A star marks what is adsorbed. Energies are electronic, with no zero-point energy unless they say so. PET-MAD ran with D3 dispersion. The slab is Mo32Si80, with its lowest 64 atoms held, in a cell of 1.65 nm² by 30 Å, with a dipole correction. Its k-mesh is 2×2 shifted for structures and 2×2 shifted for energies, which are extrapolated from a Gaussian smearing of 0.2 eV. Each energy had a search for lower electronic states. rev-vdW-DF2's also tested for a magnet, and the other methods have spin only where it found one. In a bond or a structure the slab's atoms are marked (s) and the layer's (l), and z is from the slab's highest atom under the layer alone. Atoms count as bonded within 1.22 times the sum of their covalent radii plus 0.1 Å, and hollows of different stacking aren't told apart. Wavenumbers are with the slab held still, so by the reduced mass the stretch of a bond to one of its atoms is too low, by up to about half where that atom is much the lighter. The layer is held still too, so the stretch of a heavy atom's bond to one of its light atoms can be several times too low. The layer serves as the surface. Its atoms stay near their places in the lowest arrangement found in which all touch the slab, and none of the slab's moves by over about 1.8 Å. Each energy is taken against that layer alone. Whatever the equation names is added to the whole layer. Whether such a layer would form, or last at a process's temperature, isn't tested here. Each reactant and product is at its lowest found, in a cell of its own with the whole layer.", "the_layer_alone_in_rev-vdW-DF2": {"copies_by_their_bonds": {"Mo to 2 Si": 8, "Mo to 1 Mo and 3 Si": 8, "Mo to 2 Mo and 5 Si": 8, "Mo to 1 Si": 8}, "contacts_of_bonding_length_between_copies": {"Mo–Mo": 88}}, "search": "The learned potential PET-MAD began 18 scans and 40 guesses with the bonds half made, and refined the lowest. DFT tried 3 of its lowest paths, and a lower one may exist. Moves between sites are taken to be faster than the step.", "known_errors": ["Against 15 barriers of small molecules on Ru, Rh, Ir and NiAl, derived from measurements (three are those of functionals that match molecular beams, one of them RPBE), the mean absolute error was 0.41 eV (46% of the mean size) in rev-vdW-DF2, 0.50 (55%) in r²SCAN+rVV10, 0.35 (39%) in optB88-vdW and 0.16 (18%) in RPBE. On average rev-vdW-DF2 put the 7 from the gas 0.56 eV (77%) too low, the 5 splittings on the surface 0.29 eV (31%) too low and the 3 recombinations 0.28 eV (22%) too high. In rev-vdW-DF2, 29 differences between them of over 0.2 eV (0.87 on average) were 58% off, and 86% had the right sign. So rev-vdW-DF2 missed our pass mark (0.2 eV and 25%, with differences under 50% off and 85% right in sign). RPBE met it. Trends between faces are barely tested. No measured case had a halogen, a precursor or a large ligand, or was on Mo or a silicide.", "In all 26 whole reactions that were checked against tabulated enthalpies (of metal halides, carbonyls and RuO₄), all four methods put the way from the gaseous precursor to the film too far uphill, by a mean 1.6 to 1.9 eV a molecule (47% to 57% of the mean size). Their spread doesn't show this error, and how it's shared among the steps is unknown.", "That check is of clean faces. Among spectators only two values were checked, water's binding among O on Ru and CO's barrier to burning among O on Rh (with 0.44 of a layer, against the measured 0.5), and the mean absolute error was 0.18 eV (20% of the mean size) in rev-vdW-DF2, 0.33 (37%) in r²SCAN+rVV10, 0.18 (21%) in optB88-vdW and 0.27 (30%) in RPBE. These are too few for a pass.", "A lower arrangement may exist. A fragment that is no step's reactant has seldom had such a start.", "Of 161 random states and tops on covered faces, a search twice as long from another seed found one lower by over 0.1 eV for 29 (18%), by 1.12 eV at most, and only a higher one for 25. It found one for 1 of the 2 that had none.", "In 14 random cases with no spin in the narrower cells, VASP's r²SCAN+rVV10 gave the saddles' heights over their two ends within 0.008 eV of this program's on average (1.0% of their mean size), and 0.04 eV at worst."], "outcome": "The top is a saddle that was converged on DFT's forces, with a negative curvature along its mode. DFT relaxations from its two sides gave the structures before and after it. Those could stop at 0.05 eV/Å, so either may be a shelf and no true minimum.", "top_above_the_reactants_eV": {"covered": {"rev-vdW-DF2": 0.41, "r²SCAN+rVV10": 0.45, "optB88-vdW": 0.57, "RPBE": 0.74, "range": "0.33 eV, 61% of their mean size (0.16 eV without RPBE)"}}, "top_above_the_free_molecule_eV": {"covered": {"rev-vdW-DF2": -4.02, "r²SCAN+rVV10": -4.47, "optB88-vdW": -3.75, "RPBE": -1.53, "range": "2.94 eV, 85% of their mean size (0.72 eV without RPBE)", "signs": "agree"}, "clean": {"rev-vdW-DF2": -0.05, "r²SCAN+rVV10": -0.16, "optB88-vdW": -0.1, "RPBE": 1.51}}, "rise_of_the_top_from_the_clean_face_eV": {"rev-vdW-DF2": -3.97, "r²SCAN+rVV10": -4.31, "optB88-vdW": -3.64, "RPBE": -3.04, "range": "1.27 eV, 34% of their mean size (0.67 eV without RPBE)", "signs": "agree"}, "rates": {"about": "By transition-state theory, at kT/h over the highest in free energy of the top and the two sides, with no tunnelling, diffusion or count of equivalent paths. Where two fragments meet, a constant is per site, and is to be multiplied by both coverages. The adsorbate's atoms vibrate harmonically on a rigid slab, with imaginary modes and those under 50 cm⁻¹ raised to that, which understates the entropy of what is loosely bound. They leave out the layer's own vibrations and the entropy of its arrangements. The products apart have no energy here, so no rise to them is counted.", "°C": [200, 300, 400], "forward": {"rev-vdW-DF2_zero_point_change_to_the_top_eV": -0.21, "rev-vdW-DF2_prefactor_over_the_top_at_300_°C_per_s": "1.6e+12", "log10_rate_constant_per_s": {"rev-vdW-DF2": [10.0, 10.4, 10.8], "r²SCAN+rVV10": [9.5, 10.1, 10.4], "optB88-vdW": [8.3, 9.0, 9.6], "RPBE": [6.5, 7.6, 8.3], "range": [3.5, 2.8, 2.5], "range_without_RPBE": [1.7, 1.4, 1.2]}}, "from_the_gas": {"about": "Of an ideal gas that is trapped at every collision, and then either leaves or takes this step, on 15 sites a nm².", "collisions_per_site_and_s_at_10_Pa": [5300.0, 4900.0, 4500.0], "log10_chance_per_collision": {"rev-vdW-DF2": [0.0, 0.0, 0.0], "r²SCAN+rVV10": [0.0, 0.0, 0.0], "optB88-vdW": [0.0, 0.0, 0.0], "RPBE": [0.0, 0.0, 0.0], "range": [0.0, 0.0, 0.0], "range_without_RPBE": [0.0, 0.0, 0.0]}}}, "in_rev-vdW-DF2": {"apart": {"MoH2Cp2*": "Mo to 5 Mo; C to 1 Mo (×4); C to 2 Mo; H to 1 Mo (×3)"}, "along_the_path": {"before": {"eV_against_the_top_on_the_structures_mesh": -0.35, "parting_C2–H3_Å": 1.14, "bonded": "Mo to 6 Mo; C to 2 Mo (×2); H to 1 Mo (×3); C to 1 Mo (×3); C to 3 Mo; H to 2 Mo"}, "top": {"eV_against_the_top_on_the_structures_mesh": 0.0, "parting_C2–H3_Å": 1.51, "bonded": "Mo to 6 Mo; C to 2 Mo (×2); H to 1 Mo (×3); C to 1 Mo (×3); C to 3 Mo; H to 2 Mo"}, "after": {"eV_against_the_top_on_the_structures_mesh": -0.84, "parting_C2–H3_Å": 3.44, "bonded": "Mo to 6 Mo; C to 3 Mo (×2); H to 2 Mo (×2); C to 1 Mo (×3); C to 2 Mo; H to 1 Mo (×2)"}}, "at_the_top": {"bonds_to_the_slab_Å": {"Mo1–Mo(l)": [2.7, 2.97, 3.04, 3.19, 3.26, 3.28], "C2–Mo(l)": [2.13, 2.27], "H3–Mo(l)": [1.86], "C4–Mo(l)": [2.31], "C6–Mo(l)": [2.32, 2.43], "C8–Mo(l)": [2.14], "C10–Mo(l)": [2.4, 2.47, 2.66], "C20–Mo(l)": [2.35], "H21–Mo(l)": [2.09], "H22–Mo(l)": [1.92], "H23–Mo(l)": [1.95, 1.97]}, "own_bonds_Å": {"Mo1–C4": 2.36, "C2–C4": 1.5, "C4–C6": 1.54, "C6–C8": 1.48, "C2–C10": 1.47, "C8–C10": 1.49, "Mo1–C12": 2.31, "Mo1–C14": 2.32, "C12–C14": 1.43, "Mo1–C16": 2.41, "C14–C16": 1.43, "Mo1–C18": 2.45, "C16–C18": 1.41, "Mo1–C20": 2.37, "C12–C20": 1.44, "C18–C20": 1.44, "Mo1–H22": 1.85, "Mo1–H23": 2.01}, "bader_charge_e": -2.06, "bader_charges_e": {"Mo1": 0.87, "C2": -0.42, "C4": -0.35, "C6": -0.3, "C8": -0.25, "C10": -0.31, "C12": -0.13, "C14": -0.13, "C16": -0.1, "C18": -0.1, "C20": -0.28}, "work_function_eV": {"the_layer_alone": 4.36, "with_it": 3.73}, "wavenumbers_cm-1": "1060i 60 89 94 116 142 164 180 248 258 280 297 309 317 327 336 452 548 558 577 627 636 685 697 707 735 772 781 787 790 812 817 835 870 881 907 915 922 957 962 975 979 1002 1024 1030 1045 1073 1075 1090 1150 1194 1198 1217 1228 1312 1343 1358 1393 1401 1448 2516 2699 2915 3032 3058 3124 3127 3140 3147", "structure_Å": "Mo1 0.00 0.00 3.79; C2 2.24 -2.55 3.49; H3 3.68 -2.06 3.52; C4 0.96 -2.13 4.14; H5 1.11 -1.64 5.12; C6 0.20 -3.44 4.34; H7 -0.66 -3.44 5.02; C8 1.23 -4.50 4.49; H9 1.35 -5.09 5.40; C10 2.39 -4.00 3.71; H11 3.41 -4.41 3.92; C12 -1.55 1.01 5.17; H13 -2.61 1.00 4.94; C14 -0.83 0.05 5.96; H15 -1.25 -0.84 6.42; C16 0.51 0.51 6.09; H17 1.32 0.01 6.62; C18 0.64 1.73 5.40; H19 1.55 2.32 5.29; C20 -0.63 2.06 4.80; H21 -0.95 3.12 4.55; H22 -1.32 -1.30 3.82; H23 1.93 0.52 3.52; Mo(l) 1.96 1.74 1.97; Mo(l) 2.85 -0.81 2.43; Mo(l) -0.34 -2.53 2.27; Mo(l) -2.72 -1.32 2.52; Mo(l) -0.44 2.75 2.56; Mo(l) -1.18 0.49 1.41; Mo(l) 1.81 -3.35 1.40; Mo(l) 0.27 -5.28 2.75; Mo(l) 2.93 -5.81 2.22"}}, "notes": ["The two faces' tops are bound in unlike ways, so their difference includes a change of path."], "doubts": ["Some of these results are doubtful; see the notes after them."], "notes_on_the_results": {"doubts": ["MoH2Cp2* has a ring that lies on the surface, and holds its Mo by only one carbon, so it's well on the way to splitting.", "In rev-vdW-DF2 2 of 3 starts of MoH2Cp2* didn't stay as they were. The lowest of those moved an atom of the surface by 1.8 Å, 1.22 eV below the given state, which may be short-lived.", "The clean face's top moves an atom of the slab by 0.78 Å, so it doesn't simply lie on the face as that was cut."]}, "run_times": ["a search for a fragment's layers with the learned potential PET-MAD (150 atoms): 8,400 s on 16 vCPUs (Intel Xeon).", "anneals by molecular dynamics, and relaxations with a learned potential, and not DFT (144 atoms): 134 s on one shared H100.", "relaxations with a learned potential, and not DFT (144 atoms): 2 s on one shared H100.", "rev-vdW-DF2 relaxation of a slab in our DFT code, 5 runs (144 atoms): 192 to 1,580 s each on 16 vCPUs (AMD EPYC, Intel Xeon).", "rev-vdW-DF2 single point on a slab in our DFT code, with a search for lower electronic states, 4 runs (144 to 167 atoms): 55 to 1,308 s each on 16 vCPUs (AMD EPYC, Intel Xeon).", "a search for a fragment's poses with the learned potential PET-MAD (167 atoms): 2,608 s on 16 vCPUs (AMD EPYC).", "a search for a step's saddles with the learned potential PET-MAD (167 atoms): 3,373 s on 16 vCPUs (AMD EPYC).", "rev-vdW-DF2 search for a saddle and its ends in our DFT code, with the learned potential PET-MAD choosing the steps (167 atoms): 3,396 s on 16 vCPUs (AMD EPYC).", "r²SCAN+rVV10 single point on a slab in our DFT code, with a search for lower electronic states, 2 runs (144 to 167 atoms): 178 to 379 s each on 16 vCPUs (AMD EPYC, Intel Xeon).", "optB88-vdW single point on a slab in our DFT code, with a search for lower electronic states, 2 runs (144 to 167 atoms): 88 to 101 s each on 16 vCPUs (AMD EPYC, Intel Xeon).", "RPBE single point on a slab in our DFT code, with a search for lower electronic states, 2 runs (144 to 167 atoms): 73 to 131 s each on 16 vCPUs (Intel Xeon).", "rev-vdW-DF2 force constants of an adsorbate by finite differences in our DFT code, 4 runs (167 atoms): 957 to 4,710 s each on 16 vCPUs (AMD EPYC, Intel Xeon)."]}